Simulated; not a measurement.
{"material": "TiAl(101) on Ta₂Si(112) (CuAl₂ structure)", "family": "metal films on silicides and a germanide", "design": {"metal": "TiAl(101)", "substrate": "Ta2Si(112)"}, "interface": "TiAl(101) on Ta₂Si(112) (CuAl₂ structure)", "metal_structure": "L1₀", "model": "A clean film on a clean face, at 0 K. It is strained to a common cell with at least six of its atoms to a layer, and never to a smaller one or a multiple of that, even where the two lattices match, so it usually meets the face at many different sites. The work of adhesion is the work to part them, or twice the metal's surface energy if that is less. The contact angle follows from it by the Young–Dupré equation.", "method": "r²SCAN+rVV10 with PAW at 450 eV, in the DFT code. The learned potential PET-MAD searched for the face's reconstruction and the film's placing, and DFT relaxed the lowest that it found, with the ceramic's lower half held and the film's outer layers rigid. There is no dipole correction. Each material's crystal and surface energy, and an insulator's band edges, were calculated once beforehand, and aren't among this design's timed runs.", "check_against_measurements": {"summary": "No measurement of wetting was found for these crystals, so the values are unchecked. On insulating oxides and halides, the same method's changes were 0.73 J/m² off, against 0.84 for predicting none.", "properties": {}}, "known_limit": "The work to part is the strained film's, while the metal's surface energy is the unstrained one. The contact angle, the cap on the work of adhesion and any interface energy therefore mix the two, and may be biased where the strain changes the film's area by over 5%, as it does in this cell. The size of that bias wasn't calculated.", "warnings": ["The film is perfectly ordered, and none of its elements is let gather at a face. Its contact angle is only formal."], "work_of_adhesion_J_per_m2": 3.91, "work_to_part_J_per_m2": 3.91, "work_to_part_before_sides_relax_J_per_m2": 4.5, "work_to_part_by_PET_MAD_J_per_m2": 3.6, "given_back_as_sides_relax_J_per_m2": {"film": 0.32, "ceramic": 0.27}, "contact_angle_degrees": 25, "metal_surface_energy_J_per_m2": 2.05, "ceramic_surface_energy_mean_of_both_faces_J_per_m2": 2.95, "first_layer_above_highest_ceramic_atom_angstrom": 1.95, "first_layer_to_nearest_ceramic_atom": {"Al–Ta": {"least_angstrom": 2.68, "mean_angstrom": 2.75, "film_atoms": 3, "film_atoms_near_the_least": 3, "near_means_within_angstrom": 0.35}, "Al–Si": {"least_angstrom": 3.06, "mean_angstrom": 3.29, "film_atoms": 3, "film_atoms_near_the_least": 2, "near_means_within_angstrom": 0.35}, "Ti–Ta": {"least_angstrom": 2.88, "mean_angstrom": 2.95, "film_atoms": 3, "film_atoms_near_the_least": 3, "near_means_within_angstrom": 0.35}, "Ti–Si": {"least_angstrom": 2.56, "mean_angstrom": 2.71, "film_atoms": 3, "film_atoms_near_the_least": 2, "near_means_within_angstrom": 0.35}}, "in_the_top_angstrom_of_a_cell_of_the_bare_face": "4 Ta and 2 Si", "area_angstrom2": 43.8, "film_principal_strains": [0.0337, 0.0193], "angle_as_laid_between_film_shortest_in_plane_bond_and_face_shortest_repeat_degrees": 90.0, "k_mesh": [5, 3, 1], "crystals": ["Ta₂Si is indexed in I4/mcm, with a = 6.153 Å, c = 5.041 Å, as DFT relaxed it. It started from the Materials Project's entry mp-2783, which PET-MAD relaxed first.", "TiAl is indexed in P4/mmm, with a = 2.806 Å, c = 4.057 Å, as DFT relaxed it. It started from the Materials Project's entry mp-1953, which PET-MAD relaxed first."], "structure_relaxed_by_PET_MAD": {"cell_angstrom": [[0.0, 5.028, 0.0], [-8.702, 0.0, 0.0], [0.0, 0.0, 27.073]], "elements": ["Ta", "Ta", "Ta", "Si", "Si", "Ta", "Ta", "Si", "Ta", "Ta", "Si", "Ta", "Ta", "Ta", "Si", "Si", "Ta", "Ta", "Ta", "Si", "Ta", "Ta", "Si", "Ta", "Ti", "Ti", "Ti", "Al", "Al", "Al", "Ti", "Ti", "Ti", "Al", "Al", "Al", "Ti", "Ti", "Ti", "Al", "Al", "Al", "Ti", "Ti", "Ti", "Al", "Al", "Al"], "positions_angstrom": [[-6.525, 0.607, 5.5], [-0.762, 4.512, 5.949], [-3.586, 4.514, 5.953], [-4.317, 1.955, 5.599], [-0.033, 1.954, 5.601], [-6.526, 3.147, 6.502], [-2.176, 1.872, 7.152], [-0.003, 3.14, 7.974], [-5.096, 0.658, 7.954], [-7.957, 0.658, 7.955], [-4.348, 3.14, 7.974], [-2.175, 4.443, 8.684], [-6.526, 3.03, 9.493], [-0.773, 1.853, 10.125], [-4.412, 4.389, 10.155], [-8.641, 4.391, 10.154], [-3.582, 1.85, 10.126], [-6.526, 0.655, 11.092], [-2.175, 4.353, 11.426], [-8.802, 0.567, 12.422], [-5.032, 3.111, 12.402], [-8.026, 3.114, 12.404], [-4.252, 0.562, 12.426], [-2.178, 2.006, 12.701], [-2.186, 4.625, 14.267], [-5.162, 4.899, 14.734], [-7.913, 4.902, 14.738], [-0.559, 2.348, 14.814], [-3.806, 2.341, 14.81], [-6.533, 2.388, 14.722], [-2.183, 1.412, 16.866], [-5.104, 1.457, 17.024], [-7.962, 1.458, 17.026], [-0.761, 3.975, 16.938], [-3.607, 3.973, 16.936], [-6.534, 3.967, 16.995], [-2.182, 3.086, 19.265], [-5.083, 3.086, 19.265], [-7.984, 3.086, 19.265], [-0.732, 5.6, 19.265], [-3.633, 5.6, 19.265], [-6.533, 5.6, 19.265], [-2.182, 4.713, 21.573], [-5.083, 4.713, 21.573], [-7.984, 4.713, 21.573], [-0.732, 2.199, 21.573], [-3.633, 2.199, 21.573], [-6.533, 2.199, 21.573]]}, "structure_relaxed_by_DFT": {"cell_angstrom": [[0.0, 5.028, 0.0], [-8.702, 0.0, 0.0], [0.0, 0.0, 27.073]], "elements": ["Ta", "Ta", "Ta", "Si", "Si", "Ta", "Ta", "Si", "Ta", "Ta", "Si", "Ta", "Ta", "Ta", "Si", "Si", "Ta", "Ta", "Ta", "Si", "Ta", "Ta", "Si", "Ta", "Ti", "Ti", "Ti", "Al", "Al", "Al", "Ti", "Ti", "Ti", "Al", "Al", "Al", "Ti", "Ti", "Ti", "Al", "Al", "Al", "Ti", "Ti", "Ti", "Al", "Al", "Al"], "positions_angstrom": [[-6.525, 0.607, 5.5], [-0.762, 4.512, 5.949], [-3.586, 4.514, 5.953], [-4.317, 1.955, 5.599], [-0.033, 1.954, 5.601], [-6.526, 3.147, 6.502], [-2.176, 1.872, 7.152], [-0.003, 3.14, 7.974], [-5.096, 0.658, 7.954], [-7.957, 0.658, 7.955], [-4.348, 3.14, 7.974], [-2.175, 4.443, 8.684], [-6.527, 3.066, 9.496], [-0.741, 1.85, 10.146], [-4.403, 4.39, 10.154], [-8.649, 4.39, 10.155], [-3.608, 1.851, 10.146], [-6.526, 0.633, 11.032], [-2.175, 4.361, 11.447], [-8.779, 0.579, 12.4], [-5.021, 3.128, 12.376], [-8.029, 3.13, 12.378], [-4.272, 0.578, 12.401], [-2.175, 1.997, 12.735], [-2.184, 4.62, 14.324], [-5.142, 4.955, 14.721], [-7.925, 4.959, 14.725], [-0.537, 2.402, 14.822], [-3.822, 2.398, 14.82], [-6.531, 2.439, 14.722], [-2.181, 1.444, 16.859], [-5.099, 1.482, 17.034], [-7.965, 1.483, 17.035], [-0.746, 4.007, 16.944], [-3.616, 4.006, 16.943], [-6.532, 3.993, 16.978], [-2.182, 3.096, 19.254], [-5.082, 3.096, 19.254], [-7.983, 3.096, 19.254], [-0.731, 5.61, 19.254], [-3.632, 5.61, 19.254], [-6.533, 5.61, 19.254], [-2.182, 4.723, 21.562], [-5.082, 4.723, 21.562], [-7.983, 4.723, 21.562], [-0.731, 2.209, 21.562], [-3.632, 2.209, 21.562], [-6.533, 2.209, 21.562]]}, "run_times": ["search of a film's placings with PET-MAD (48 atoms): 43 s on 16 vCPUs (AMD EPYC).", "r²SCAN+rVV10 relaxation of a slab, 5 runs (24 to 48 atoms): 20 to 110 s each on 16 vCPUs (AMD EPYC, Intel Xeon)."]}